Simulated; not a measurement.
{"formula": "La5In4Ge", "space_group": "P4/mmm", "property": "optical response and colour of a metal", "method": {"name": "r²SCAN", "program": "dft", "known_error": "In our tests on 21 metals, its reflectance near 633 nm missed the measured one by 4 percentage points in the median, but by 19 to 28 in copper, TiN and AuAl₂, and in an earlier test by 38 in VN."}, "notes": ["The spectrum is that of independent particles, without local fields or spin–orbit coupling. The free electrons' damping isn't calculated, but taken as 0.1 eV. The transitions between bands are smeared by 0.1 eV, and their lifetimes, which would smooth peaks and dips, are left out.", "A reflectance is a flat surface's at normal incidence, and the colour is that of its mirror reflection in daylight. They and ε are means over polarisations. The film is free-standing and has that mean ε, and the sunlight is AM1.5G. The sphere is far smaller than the wavelength, and a value for a range is a mean over photon energy.", "r²SCAN misplaces the f levels of La, so the transitions from or to them are unreliable.", "The lowest plasmon is taken as the first energy at which ε₁ rises through zero with an ε₂ under 2, or under 5 if that zero is sharp. The strongest peak of energy loss can lie far higher. Over 8 eV ε₁ often grazes zero, so the plasmon can be many eV wide, and another zero could have counted. Its energy hasn't been tested against measurement."], "structure": {"cell": {"a": 3.982, "c": 18.873}, "sites": [["La", "1a", 0, 0, 0], ["La", "2g", 0, 0, 0.2074], ["La", "2g", 0, 0, 0.4178], ["In", "2h", 0.5, 0.5, 0.1034], ["In", "2h", 0.5, 0.5, 0.3099], ["Ge", "1d", 0.5, 0.5, 0.5]], "relaxed_in": "r²SCAN", "starting_structure": "a calculated one from the Alexandria database"}, "values": {"unscreened_plasma_energy_of_free_electrons_eV": 3.0, "least_unscreened_plasma_energy_over_polarisations_eV": 2.93, "polarisation_of_plasmon_and_onset": "none, as they are those of the mean ε", "lowest_plasmon_eV": 11.75, "interband_onset_eV": null, "reflectance_percent": {"450 nm": 57, "550 nm": 60, "633 nm": 59, "650 nm": 59}, "permittivity_at_633_nm": {"ε1": -3.1, "ε2": 23}, "interband_ε2": {"0.5 eV": 39, "0.75 eV": 40, "1 eV": 48, "1.25 eV": 37, "1.5 eV": 30, "2 eV": 23, "3 eV": 11, "5 eV": 6.2}, "plasmonic_quality_−ε1/ε2_at_633_nm": 0.14, "colour_CIELAB": {"L*": 82, "a*": -2, "b*": 2, "C*": 3}, "sunlight_absorbed_by_an_opaque_piece_percent": 40, "daylight_through_a_10_nm_film_percent": 21, "width_of_hyperbolic_range_eV": 0.0, "absorption_of_a_small_sphere_in_water_um2_per_um3": {"400 to 700 nm": 17, "700 to 1350 nm": 4.4}, "mean_interband_ε2_from_800_to_2500_nm": 39}, "ground_state": {"method": "r²SCAN", "program": "dft", "energy_above_hull_meV_per_atom": 61, "magnetic_order": "none"}, "notes_on_the_results": {"notes": ["The free electrons' plasma energy is 3.00 eV (3.0 across c and 2.9 along c). The mean ε₁ first rises through zero at 0.38 eV, but with an ε₂ of 48 that is too damped to count as a plasmon. The lowest zero that is sharp, or has little loss, is the plasmon at 11.75 eV.", "Up to 8 eV, the mean ε₂ of the transitions between bands has local peaks of 49 at 1.0 eV and 7.2 at 5.8 eV. It is already over 1 at 0.3 eV, the lowest energy that is looked at, so no onset is given. A clear window, in which it stays under 1 just above the plasmon, is looked for only where the plasmon lies under 5 eV.", "The absorption of a small sphere of it in water has no strong, clear peak between 0.5 and 5 eV, but rises to 84 μm² per μm³ by 5 eV. The sphere's plasmon needs ε₁ near −3.5 and a small ε₂.", "From 1.15 eV to 1.39 eV, ε₁ is negative for one polarisation and positive for another. But to count as hyperbolic it has to be larger in size than ε₂ in both, and no such range is 0.05 eV wide. Within that stretch it comes nearest at 1.29 eV, where ε is −3.1 + 35i across c and 3.4 + 38i along c."]}, "run_times": {"this_property": ["r²SCAN single point with independent-particle optics (10 atoms, 256 k-points, 128-point k-mesh for the optics, 204 bands, k·p interpolation between the k-points): 3.0 min on 4 vCPUs (AMD EPYC)."]}}